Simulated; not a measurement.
{"formula": "Cs3MnH5", "space_group": "I4/mcm", "property": "shifts of the vibrations at Γ with pressure", "method": {"name": "harmonic modes at Γ, from force constants by displacements in r²SCAN, in cells with 2% less and more volume, with the shape and atoms relaxed, in the same magnetic order", "program": "The DFT code, with our own scripts for the modes and their slopes", "known_error": "We haven't tested a magnet's slopes against measurement, but in 14 insulators without moments, half of 62 measured slopes, all under 10 cm⁻¹ per GPa, were met within 0.4."}, "notes": ["A Grüneisen parameter is −d ln ν/d ln V, and a slope is that times the frequency over the bulk modulus, both at zero pressure and 0 K.", "Under 50 cm⁻¹ neither a Grüneisen parameter nor a slope counts as a value, since a small error in the forces can change them much.", "In our tests, two codes' Grüneisen parameters differed by up to 0.15 for lines above 170 cm⁻¹, and mostly by up to 0.4 for those from 90 to 150, and none under 90 was compared. For a line near 90 cm⁻¹ that pressure softens fast, they were −5.9 and −4.4.", "Polar modes are taken at their transverse frequencies.", "The remaining notes are on the crystal's structure and ground state.", "r²SCAN can choose the wrong magnetic order, or give one to a crystal that really has none."], "caution": "The crystal's structure or ground state is in some doubt; see the notes after the results.", "values": {"highest_mode_slope_cm-1_per_GPa": 42.7, "highest_mode_gruneisen_parameter": 0.39, "least_gruneisen_parameter_of_modes_from_50_cm-1": 0.16, "modes": [{"frequency_cm-1": 25, "symmetry": "Eg", "allowed_in": "Raman", "gruneisen_parameter": null, "slope_cm-1_per_GPa": null, "kinetic_energy_and_motion": "Cs 94%"}, {"frequency_cm-1": 39, "symmetry": "Eu", "allowed_in": "infrared", "gruneisen_parameter": null, "slope_cm-1_per_GPa": null, "kinetic_energy_and_motion": "Cs 99%"}, {"frequency_cm-1": 43, "symmetry": "Eg", "allowed_in": "Raman", "gruneisen_parameter": null, "slope_cm-1_per_GPa": null, "kinetic_energy_and_motion": "Cs 87%"}, {"frequency_cm-1": 47, "symmetry": "A2g", "allowed_in": "neither Raman nor infrared", "gruneisen_parameter": null, "slope_cm-1_per_GPa": null, "kinetic_energy_and_motion": "Cs 100%"}, {"frequency_cm-1": 48, "symmetry": "B1u", "allowed_in": "neither Raman nor infrared", "gruneisen_parameter": null, "slope_cm-1_per_GPa": null, "kinetic_energy_and_motion": "Cs 100%"}, {"frequency_cm-1": 51, "symmetry": "B1g", "allowed_in": "Raman", "gruneisen_parameter": 1.6, "slope_cm-1_per_GPa": 6.7, "kinetic_energy_and_motion": "Cs 100%"}, {"frequency_cm-1": 53, "symmetry": "A1g", "allowed_in": "Raman", "gruneisen_parameter": 1.8, "slope_cm-1_per_GPa": 7.7, "kinetic_energy_and_motion": "Cs 100%"}, {"frequency_cm-1": 57, "symmetry": "B2g", "allowed_in": "Raman", "gruneisen_parameter": 0.3, "slope_cm-1_per_GPa": 1.2, "kinetic_energy_and_motion": "Cs 85%"}, {"frequency_cm-1": 58, "symmetry": "A2u", "allowed_in": "infrared", "gruneisen_parameter": 0.4, "slope_cm-1_per_GPa": 1.7, "kinetic_energy_and_motion": "Cs 96%"}, {"frequency_cm-1": 59, "symmetry": "Eu", "allowed_in": "infrared", "gruneisen_parameter": 0.2, "slope_cm-1_per_GPa": 0.8, "kinetic_energy_and_motion": "Cs 95%"}, {"frequency_cm-1": 74, "symmetry": "A2g", "allowed_in": "neither Raman nor infrared", "gruneisen_parameter": 1.2, "slope_cm-1_per_GPa": 7.1, "kinetic_energy_and_motion": "Cs 100%"}, {"frequency_cm-1": 90, "symmetry": "Eu", "allowed_in": "infrared", "gruneisen_parameter": 2.1, "slope_cm-1_per_GPa": 15.0, "kinetic_energy_and_motion": "Mn 77%, Cs 19%; shifts MnH₄ groups"}, {"frequency_cm-1": 91, "symmetry": "Eg", "allowed_in": "Raman", "gruneisen_parameter": 2.1, "slope_cm-1_per_GPa": 15.7, "kinetic_energy_and_motion": "Mn 77%, Cs 19%; shifts MnH₄ groups"}, {"frequency_cm-1": 104, "symmetry": "A2u", "allowed_in": "infrared", "gruneisen_parameter": 2.0, "slope_cm-1_per_GPa": 16.9, "kinetic_energy_and_motion": "Mn 77%, Cs 17%; shifts MnH₄ groups"}, {"frequency_cm-1": 111, "symmetry": "B2g", "allowed_in": "Raman", "gruneisen_parameter": 1.7, "slope_cm-1_per_GPa": 15.4, "kinetic_energy_and_motion": "Mn 81%, Cs 15%; shifts MnH₄ groups"}, {"frequency_cm-1": 260, "symmetry": "Eu", "allowed_in": "infrared", "gruneisen_parameter": 1.94, "slope_cm-1_per_GPa": 40.6, "kinetic_energy_and_motion": "H 100%; turns MnH₄ groups"}, {"frequency_cm-1": 271, "symmetry": "B2u", "allowed_in": "neither Raman nor infrared", "gruneisen_parameter": 2.42, "slope_cm-1_per_GPa": 52.8, "kinetic_energy_and_motion": "H 100%; turns MnH₄ groups"}, {"frequency_cm-1": 278, "symmetry": "A2g", "allowed_in": "neither Raman nor infrared", "gruneisen_parameter": 2.18, "slope_cm-1_per_GPa": 48.8, "kinetic_energy_and_motion": "H 100%; turns MnH₄ groups"}, {"frequency_cm-1": 300, "symmetry": "Eg", "allowed_in": "Raman", "gruneisen_parameter": 1.76, "slope_cm-1_per_GPa": 42.6, "kinetic_energy_and_motion": "H 99%; turns MnH₄ groups"}, {"frequency_cm-1": 453, "symmetry": "A2u", "allowed_in": "infrared", "gruneisen_parameter": 0.74, "slope_cm-1_per_GPa": 26.9, "kinetic_energy_and_motion": "H 99%"}, {"frequency_cm-1": 482, "symmetry": "A2u", "allowed_in": "infrared", "gruneisen_parameter": 0.16, "slope_cm-1_per_GPa": 6.0, "kinetic_energy_and_motion": "H 96%; bends MnH₄ groups"}, {"frequency_cm-1": 484, "symmetry": "Eu", "allowed_in": "infrared", "gruneisen_parameter": 0.59, "slope_cm-1_per_GPa": 23.0, "kinetic_energy_and_motion": "H 96%; bends MnH₄ groups"}, {"frequency_cm-1": 507, "symmetry": "A1u", "allowed_in": "neither Raman nor infrared", "gruneisen_parameter": 0.75, "slope_cm-1_per_GPa": 30.5, "kinetic_energy_and_motion": "H 100%; bends MnH₄ groups"}, {"frequency_cm-1": 509, "symmetry": "Eg", "allowed_in": "Raman", "gruneisen_parameter": 0.45, "slope_cm-1_per_GPa": 18.5, "kinetic_energy_and_motion": "H 97%; bends MnH₄ groups"}, {"frequency_cm-1": 524, "symmetry": "B1g", "allowed_in": "Raman", "gruneisen_parameter": 0.57, "slope_cm-1_per_GPa": 24.1, "kinetic_energy_and_motion": "H 100%; bends MnH₄ groups"}, {"frequency_cm-1": 530, "symmetry": "B1u", "allowed_in": "neither Raman nor infrared", "gruneisen_parameter": 0.19, "slope_cm-1_per_GPa": 7.9, "kinetic_energy_and_motion": "H 100%; bends MnH₄ groups"}, {"frequency_cm-1": 538, "symmetry": "B2g", "allowed_in": "Raman", "gruneisen_parameter": 0.21, "slope_cm-1_per_GPa": 9.2, "kinetic_energy_and_motion": "H 97%; bends MnH₄ groups"}, {"frequency_cm-1": 547, "symmetry": "Eu", "allowed_in": "infrared", "gruneisen_parameter": 1.4, "slope_cm-1_per_GPa": 61.8, "kinetic_energy_and_motion": "H 100%"}, {"frequency_cm-1": 593, "symmetry": "A1g", "allowed_in": "Raman", "gruneisen_parameter": 0.31, "slope_cm-1_per_GPa": 14.6, "kinetic_energy_and_motion": "H 100%; bends MnH₄ groups"}, {"frequency_cm-1": 638, "symmetry": "A1u", "allowed_in": "neither Raman nor infrared", "gruneisen_parameter": 0.63, "slope_cm-1_per_GPa": 32.5, "kinetic_energy_and_motion": "H 100%"}, {"frequency_cm-1": 662, "symmetry": "Eu", "allowed_in": "infrared", "gruneisen_parameter": 1.21, "slope_cm-1_per_GPa": 64.3, "kinetic_energy_and_motion": "H 100%"}, {"frequency_cm-1": 1320, "symmetry": "A2u", "allowed_in": "infrared", "gruneisen_parameter": 0.44, "slope_cm-1_per_GPa": 47.0, "kinetic_energy_and_motion": "H 98%; stretches Mn–H antisymmetrically"}, {"frequency_cm-1": 1323, "symmetry": "Eg", "allowed_in": "Raman", "gruneisen_parameter": 0.44, "slope_cm-1_per_GPa": 47.4, "kinetic_energy_and_motion": "H 98%; stretches Mn–H antisymmetrically"}, {"frequency_cm-1": 1326, "symmetry": "B2g", "allowed_in": "Raman", "gruneisen_parameter": 0.43, "slope_cm-1_per_GPa": 46.3, "kinetic_energy_and_motion": "H 98%; stretches Mn–H antisymmetrically"}, {"frequency_cm-1": 1328, "symmetry": "Eu", "allowed_in": "infrared", "gruneisen_parameter": 0.44, "slope_cm-1_per_GPa": 47.0, "kinetic_energy_and_motion": "H 98%; stretches Mn–H antisymmetrically"}, {"frequency_cm-1": 1363, "symmetry": "A1g", "allowed_in": "Raman", "gruneisen_parameter": 0.39, "slope_cm-1_per_GPa": 42.7, "kinetic_energy_and_motion": "H 100%; stretches Mn–H symmetrically"}, {"frequency_cm-1": 1366, "symmetry": "B1u", "allowed_in": "neither Raman nor infrared", "gruneisen_parameter": 0.39, "slope_cm-1_per_GPa": 42.7, "kinetic_energy_and_motion": "H 100%; stretches Mn–H symmetrically"}], "bulk_modulus_GPa": 12, "percent_change_of_axes_for_1_percent_of_volume": {"a": 0.38, "c": 0.24}}, "structure": {"cell": {"a": 8.33, "c": 12.57}, "sites": [["Cs", "4a", 0, 0, 0.25], ["Cs", "8h", 0.1806, 0.6806, 0], ["Mn", "4b", 0, 0.5, 0.25], ["H", "4c", 0, 0, 0], ["H", "16l", 0.1202, 0.6202, 0.3346]], "relaxed_in": "r²SCAN", "starting_structure": "a calculated one from the Materials Project"}, "ground_state": {"method": "r²SCAN", "program": "dft", "energy_above_hull_meV_per_atom": 0, "magnetic_order": "antiferromagnetic"}, "notes_on_the_results": {"notes": ["A separate calculation of its harmonic spectrum, by frozen waves, found no imaginary mode at its own wavevectors.", "The remaining notes are on the crystal's structure and ground state.", "Without a U, the gap in r²SCAN of a compound with moments on an open d shell can be several times too narrow."]}, "run_times": {"this_property": ["r²SCAN relaxation in a fixed cell, 5 runs (36 atoms, 75 k-points, spin-polarised): from 18 s (1 step) to 30 s (3 steps) on 16 vCPUs (AMD EPYC), summing to 2.0 min.", "r²SCAN finite-difference Γ-point phonons with their ground state, 3 runs (36 atoms, 36 k-points, spin-polarised): 8.1 to 14 min each on 16 vCPUs (Intel Xeon), summing to 32 min.", "Together these used 9.1 vCPU-hours."]}}